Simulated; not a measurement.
{"formula": "Sc", "space_group": "P6_3/mmc", "property": "relaxed structure and ground state", "method": {"name": "vdW-DF3-opt2", "program": "VASP 6.6.1", "in_general": "The crystal is relaxed with density functional theory in VASP, a plane-wave PAW code, using vdW-DF3-opt2, a nonlocal van der Waals functional, with spin. DFT starts from a learned potential's guess (PET-MAD or PET-OMat) where that lies near the starting structure, and from the starting structure too where the guess goes far. A few collinear magnetic orders are tried wherever a moment survives, and the relaxation keeps the starting symmetry unless such an order lowers it. All this is at 0 K, for perfectly ordered crystals, without zero-point energy, spin–orbit coupling or a Hubbard U. VASP gives the energies, forces and stresses, and our own optimiser moves the atoms and the cell, with the stress corrected for the finite cutoff."}, "values": {"volume_Å3_per_atom": 23.75, "density_g_per_cm3": 3.14, "formation_energy_eV_per_atom": 0.0, "band_gap_eV": 0.0, "magnetic_order": "none"}, "structure": {"cell": {"a": 3.284, "c": 5.085}, "sites": [["Sc", "2c", "1/3", "2/3", 0.25]], "relaxed_in": "vdW-DF3-opt2", "starting_structure": "a measured one from the Crystallography Open Database", "before_relaxation": {"space_group": "P6_3/mmc", "cell": {"a": 3.309, "c": 5.268}, "sites": [["Sc", "2c", "1/3", "2/3", 0.25]]}}, "measured": ["Measured at an unlisted temperature: a = 3.309 Å and c = 5.268 Å (Saw et al., Physical Review B, 1983; COD 9011704). The relaxed volume is 4.9% smaller."], "notes_on_the_results": {"notes": ["Relaxed Sc: space group P6_3/mmc, 2 atoms in the primitive cell, 23.75 Å³ per atom, 3.14 g/cm³", "Neighbours: Sc has 12 Sc (6 at 3.17 and 6 at 3.28 Å) [anticuboctahedron].", "Formation energy: 0.000 eV per atom, from hcp Sc (space group P6_3/mmc).", "Magnetism: no moments. No lower state came from starting with parallel or opposed spins.", "Band gap (vdW-DF3-opt2): none, so it is a metal. The density of states at the Fermi level, averaged over about 0.1 eV, is 1.98 per eV per atom."]}, "run_times": {"this_calculation": ["VASP, vdW-DF3-opt2 single point, 6 runs (light settings): from 18 s (2 atoms, 1,152 k-points) to 85 s (4 atoms, 576 k-points, spin-polarised) on 16 vCPUs, summing to 4.2 min.", "The learned potential PET-OMat, finite-difference Hessian to precondition DFT's relaxation, 2 runs (2 atoms): 7 s each on 4 vCPUs (AMD EPYC).", "VASP, vdW-DF3-opt2 relaxation, 2 runs (2 atoms): 62 s (2,816 k-points, 3 steps) and 65 s (1,152 k-points, 5 steps) on 16 vCPUs (AMD EPYC).", "VASP, vdW-DF3-opt2 single point with band energies (2 atoms, 1,152 k-points, bands at 198 k-points): 36 s on 16 vCPUs (Intel Xeon).", "Together these used 1.8 vCPU-hours."]}}